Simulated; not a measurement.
{"molecule": "Mo(vtms)(CO)4", "what": "The cross section and rate for the ionisation of tetracarbonyl(vinyltrimethylsilane)molybdenum by electrons, with its polarisability, in the gas", "formula": "C9H12MoO4Si", "ligands": {"vtms": "vinyltrimethylsilane", "CO": "carbonyl"}, "about": "Each species is calculated as one molecule in vacuum, in its lowest form found. Molecules are chosen to fill series, and some have never been made.", "series": ["The ions of M(vtms)(CO)4, in the gas", "The ions of Mo(CO)4L (L neutral), in the gas"], "method": {"structure": "The lowest form found of the neutral, a singlet, from starts that the learned potential OrbMol-v2 proposed. It was relaxed in ωB97X-D3(BJ), in PySCF.", "cross_section": "The binary-encounter-Bethe (BEB) model of Kim and Rudd (Phys. Rev. A 50, 3954), a formula with no fitted constant, on the binding and kinetic energies of Hartree–Fock orbitals from PySCF 2.15.1. Those are in def2-TZVP. The level with the largest share (98%) of the orbital that ωB97X-D3(BJ)'s ion lacks is moved to ωB97M-V's vertical ionisation energy, as is any that lies above that, and the others keep Hartree–Fock's energies, which are often too deep. The rates depend strongly on those levels, so they're rougher than the peak. It's the total over all the ions that a collision gives, but leaves out excitation followed by autoionisation. Orbitals of like energies are listed together. Atoms beyond Ne have that basis uncontracted, and SBKJC core potentials, after Huo and Kim (Chem. Phys. Lett. 319, 576). Ionisation from those cores is left out.", "on_G₀W₀'s_levels": "The same sum, on ωB97X-D3(BJ)'s orbitals in that basis, with their binding energies from PySCF's G₀W₀ (density-fitted, by analytic continuation), and with no level moved. Each estimates a band of the photoelectron spectrum, without spin–orbit coupling, though beyond about 20 eV a real band often breaks up into satellites. Levels that DFT puts deeper than 40 eV only keep DFT's energies, and are marked so. A level's make-up is Löwdin's, in the free atoms' orbitals.", "dipole_and_polarisability": "ωB97M-V without its VV10 term, in PySCF, with all electrons in x2c-TZVPPall and diffuse functions. The polarisability is the electronic part alone, from the dipole in small static fields."}, "checks_against_measurements": ["On 1 measured peak cross section of a transition metal's compound, BEB on Hartree–Fock's levels is off by 0.30 Å² (2.0%), but that is too few to judge. BEB on G₀W₀'s levels is off by 9.7%.", "The rates, and the cross sections away from the peak, aren't checked.", "On 23 measured first photoelectron bands of transition metals' compounds (mostly closed shells), G₀W₀ is off by a mean of 0.25 eV (2.6%) and at most 0.7 eV, which passes the limit of 5% that was set beforehand. Their deeper levels aren't checked.", "On 16 measured polarisabilities (of hydrides, halides, three metallocenes and OsO4), ωB97M-V is off by a mean of 0.31 Å³ (3.6%), which passes the limit of 6% that was set beforehand, as do its trends. It had no case like this one, so this counts as unchecked."], "doubts": ["Some of these results are doubtful; see the notes after them."], "vertical_ionisation_energy_eV": {"ωB97M-V": 7.41, "PBE0-D3(BJ)": 7.63, "r²SCAN-D4": 7.71, "B2GP-PLYP-D3(BJ)": 7.8}, "Hartree–Fock_orbitals_[binding_eV,kinetic_eV,electrons]": [[8.2, 45.8, 2, "moved to the ionisation energy"], [8.4, 43.7, 4], [11.3, 31.1, 2], [12.5, 29.5, 4], [13.0, 28.1, 2], [15.0, 27.1, 4], [15.3, 27.4, 2], [15.4, 31.6, 2], [15.5, 43.0, 2], [15.9, 35.9, 4], [16.2, 37.6, 4], [16.4, 52.8, 2], [16.6, 47.7, 6], [17.0, 50.6, 2], [17.1, 38.9, 2], [17.4, 47.2, 8], [18.4, 47.9, 2], [18.7, 22.9, 2], [21.1, 68.5, 4], [21.5, 68.5, 2], [22.1, 62.8, 2], [22.3, 34.5, 2], [25.7, 32.8, 4], [26.9, 29.8, 2], [28.9, 37.1, 2], [40.0, 76.9, 4], [40.8, 77.4, 4], [49.7, 49.0, 6], [80.8, 32.6, 2], [307.3, 436.0, 18], [561.5, 794.4, 8]], "BEB_cross_section_Å²": {"8 eV": 0.121, "10 eV": 1.07, "12 eV": 2.17, "15 eV": 4.3, "20 eV": 9.98, "30 eV": 19.9, "50 eV": 28.7, "70 eV": 31.1, "100 eV": 30.9, "200 eV": 25.2, "500 eV": 15.1, "1000 eV": 9.27}, "its_peak": {"eV": 80, "Å²": 31.3}, "BEB_rate_coefficient_for_Maxwellian_electrons_m³_per_s": {"kT = 2 eV": {"value": 1.2e-15, "with_the_methods'_highest_and_lowest_ionisation_energies": [1.1e-15, 1.2e-15]}, "kT = 3 eV": {"value": 7.3e-15, "with_the_methods'_highest_and_lowest_ionisation_energies": [6.9e-15, 7.3e-15]}, "kT = 5 eV": {"value": 4.1e-14, "with_the_methods'_highest_and_lowest_ionisation_energies": [3.9e-14, 4.1e-14]}, "kT = 10 eV": {"value": 2e-13, "with_the_methods'_highest_and_lowest_ionisation_energies": [2e-13, 2e-13]}}, "on_G₀W₀'s_levels": {"G₀W₀_levels_[binding_eV,kinetic_eV,electrons,make-up]": [[7.5, 48.3, 2, "64% Mo 4d, 20% O 2p"], [7.7, 47.8, 2, "65% Mo 4d, 21% O 2p"], [7.9, 44.6, 2, "59% Mo 4d, 20% C 2p"], [10.6, 32.9, 2, "81% C 2p"], [11.4, 30.3, 4, "66% C 2p"], [11.9, 29.2, 2, "69% C 2p"], [13.4, 46.3, 2, "36% C 2p, 28% C 2s"], [14.0, 32.2, 8, "54% C 2p, 31% H 1s"], [14.4, 37.7, 6, "44% C 2p"], [14.6, 51.6, 4, "60% O 2p, 32% C 2p"], [14.9, 35.7, 4, "44% C 2p"], [15.0, 50.9, 4, "59% O 2p, 33% C 2p"], [15.4, 42.1, 2, "43% C 2p, 39% O 2p"], [15.6, 47.5, 10, "47% O 2p, 35% C 2p"], [16.7, 23.2, 2, "63% C 2p"], [17.8, 67.7, 2, "48% O 2p, 21% C 2s"], [18.3, 69.3, 4, "54% O 2p, 20% O 2s"], [18.7, 60.2, 2, "35% O 2p, 27% C 2s"], [19.4, 33.7, 2, "34% C 2s, 28% C 2p"], [22.5, 33.6, 4, "51% C 2s, 37% H 1s"], [23.4, 30.6, 2, "50% C 2s, 32% H 1s"], [24.4, 37.0, 2, "61% C 2s"], [33.6, 78.1, 4, "58% O 2s"], [34.2, 78.6, 4, "58% O 2s"], [44.4, 49.3, 6, "96% Mo 4p", "DFT's"], [71.4, 32.9, 2, "93% Mo 4s", "DFT's"], [281.1, 435.4, 18, "99% C 1s", "DFT's"], [524.8, 793.7, 8, "100% O 1s", "DFT's"]], "BEB_cross_section_Å²": {"8 eV": 0.164, "10 eV": 1.33, "12 eV": 2.69, "15 eV": 5.64, "20 eV": 13.4, "30 eV": 24.9, "50 eV": 34.3, "70 eV": 36.6, "100 eV": 35.9, "200 eV": 28.9, "500 eV": 17.2, "1000 eV": 10.5}, "its_peak": {"eV": 76, "Å²": 36.7}, "BEB_rate_coefficient_for_Maxwellian_electrons_m³_per_s": {"kT = 2 eV": 1.6e-15, "kT = 3 eV": 9.6e-15, "kT = 5 eV": 5.3e-14, "kT = 10 eV": 2.6e-13}, "agreement": "Its first level, at 7.48 eV, is 1% above ωB97M-V's vertical ionisation energy. Its peak is 17% above that on Hartree–Fock's levels, and its rate at kT = 3 eV is 31% above theirs."}, "in_ωB97M-V": {"dipole_moment_D": 5.07, "mean_polarisability_Å³": 28.7}, "atoms_in_ωB97X-D3(BJ)_Å": "Mo 0.000 0.000 0.000; C -0.161 0.110 2.436; C -0.727 -1.083 2.021; Si 0.349 -2.607 1.873; C 1.833 -2.099 0.820; C 0.994 -3.128 3.548; C -0.570 -4.026 1.085; H -0.773 0.976 2.708; H 0.877 0.142 2.785; H -1.819 -1.148 1.978; H 2.525 -1.443 1.367; H 2.389 -3.008 0.544; H 1.621 -1.636 -0.174; H 0.169 -3.450 4.204; H 1.699 -3.970 3.454; H 1.519 -2.300 4.049; H -1.485 -4.257 1.655; H -0.863 -3.825 0.045; H 0.060 -4.930 1.090; C 0.567 0.282 -1.892; O 0.877 0.460 -2.984; C -1.332 1.396 -0.187; O -2.131 2.223 -0.284; C 1.330 1.481 0.488; O 2.022 2.363 0.718; C -1.408 -1.257 -0.782; O -2.243 -1.859 -1.281", "notes_on_the_results": {"doubts": ["Mo(vtms)(CO)4 keeps 1 imaginary mode, of up to 189i cm⁻¹, which pushing the atoms that way didn't remove."]}, "run_times": ["ωB97X-D3(BJ) relaxations of a neutral species, with its vibrations, and its single points in four functionals and with spin–orbit coupling, and its ions at that structure, its Hartree–Fock orbitals and its dipole in small fields, in PySCF (27 atoms): 4,100 s on 16 vCPUs (AMD EPYC).", "ωB97X-D3(BJ) single points of a neutral and its cation, with the neutral's Hartree–Fock orbitals and G0W0 levels, in PySCF (27 atoms): 1,184 s on 32 vCPUs (AMD EPYC)."]}